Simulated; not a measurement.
{"film": "amorphous In–Ga–Zn oxide (In:Ga:Zn = 5:1:6)", "defect": "one added H", "series": "Added H atoms in amorphous In–Ga–Zn oxide (In:Ga:Zn = 5:1:6), from site to site", "method": "Plane-wave PAW DFT in our DFT code, at the one k-point (¼, ¼, ¼) and at the film's own fixed lattice. r²SCAN found the structures, with the middle of a smooth cutoff at 330 eV in the searches and then at 540 eV. HSE06, DD-PBE0 and HISS are single points at those structures, at 510 eV. DD-PBE0 has 1/ε∞ = 0.256 of exact exchange, by the film's calculated ε∞, and HISS is a double range-separated hybrid. An even number of electrons was relaxed without spin, and then tested for a lower magnetic state in r²SCAN, but in the hybrids only at saddles with a narrow gap. \"HSE06, relaxed\" is no single point, but has each structure converged again in HSE06. At each charge DFT relaxed starting structures about the site, and for a full shell that stayed there a learned potential proposed more. The lowest form at the site was taken, which needn't be the lowest in the cell. Where hops were searched, it then settled, step by step, into any lower minimum that it reaches with its electrons kept, either over less than 0.2 eV or, if that minimum is no hop away, by a way no higher than its lowest hop. Values are for the settled form unless they say otherwise. H was searched throughout one sphere, of radius 3.5 Å about an O, so its forms lie at different places. At +1 it's a hydroxyl. At −1 it was searched as H⁻ on metal, and separately as a hydroxyl beside two electrons that metals trap within 4.2 Å of the H, and a level takes the lower of those in each method unless it says otherwise. That second search mostly began by drawing two metals together as the O between them made way. It had no learned potential, hops or settling, so how fast its form arises is unknown, and charge 0 wasn't started from it. A formation energy has the Fermi level at the conduction edge, counts O from ½O₂ and H from ½H₂ at rest, and has Kumagai and Oba's correction for a charge's images. A level (q/q′) is the Fermi level at which those charges tie. Levels are counted from the same method's conduction edge in the perfect cell, with its atoms at rest, so a negative one is in the gap and a positive one in the band. That edge is at Γ, from a 2×2×2 mesh. Electrons that spread over more than a quarter of the atoms are the band's, and give no value. Atoms' shares and charges, lengths and harmonic wavenumbers are r²SCAN's. A free energy adds the ideal gas and three modes for each atom that comes or goes, and no other change in the film's vibrations or edges. To see whether the glass itself had relaxed, each full shell's form was undone, with any missing O put back in the best of up to 25 holes. A form one hop away wasn't, and may include such a gain. It's the end of one of the lowest few hops, and others may end lower. In, Ga and Zn count as bonded to O within 2.65, 2.35 and 2.5 Å, and to H within 2.45, 2.2 and 2.25. A bond to O is broken or made if it passes that by 0.15 Å on both sides. Coordinates are in Å from the O, the vacant site, the H or the middle of two H.", "film's_making": "The film is modelled by 7 cubic, periodic and stoichiometric cells of 162 atoms, with no surface and no hydrogen of their own. A learned potential cooled each from a melt, at 10 K/ps from 1,900 to 700 K, at no pressure. 1 more of this film's cells was dropped for beginning to crystallise. r²SCAN relaxed the cells to zero pressure, though a cube keeps a shear stress of about 1 GPa, and aged them: it put a vacancy (neutral, and +2) or a proton at each O, or a hydride beside each metal atom, relaxed, undid that and relaxed again, and kept any form that was over 0.04 eV lower with no O–O or metal–metal bond. A wider search can still find lower ones. A sputtered or ALD film isn't made so, and its structure may differ.", "known_errors": "At 34 sites r²SCAN's search was repeated with twice the effort and another seed. Of their 60 forms, 49 kept their energy within 0.05 eV. Seven came out lower, by up to 0.4 eV (about 30% of r²SCAN's gap), and four higher, by up to 0.75. Forms in five compositions were relaxed again in cells eight times as large, in r²SCAN at the lower cutoff and with no new search. Some bare vacancies then gave their electrons to the band, and fell by 0.4 to 1.5 eV (30% of r²SCAN's gap or more), so the small cell can hold forms that a film wouldn't. They were all three neutral ones whose filled level lay within 0.3 eV of the conduction edge, three of 13 from there to 0.7, and seven of nine at +1 within 0.6, but none of 13 deeper forms. With electrons kept at the defect, 39 levels moved by 0.05 eV (root mean square; 4% of that gap), and 81 formation energies by 0.06, but 20 others, in which more than five atoms move over 0.5 Å, by 0.18 (15%). At the same structures, 16 r²SCAN levels differed in VASP by 0.04 eV, and 40 formation energies by 0.07 (root mean squares; 3 and 5% of the gap). From each method's conduction edge, 29 levels lay on average 0.57 eV higher in r²SCAN than in the RPA with G₀W₀'s edge, and 0.40 higher in HSE06 (19 and 14% of G₀W₀'s gap). DD-PBE0's and HISS's differed from the RPA's by 2 and 5% of it (root mean squares), though their gaps are 17% wider. Those tests were made before the hydroxyl was searched at −1. With about twice the starts its energy stayed within 0.05 eV at 17 of 24 sites, fell at six, by up to 0.3 eV (about 25% of r²SCAN's gap), and rose at one, by 0.4. A site then also starts from the whole cell's other minima, which lowered about one in eight, by a median of 0.3 eV and up to 1.2. Others may be missed by as much. In cells eight times as large, 20 forms with two electrons trapped beside one H were relaxed again too. Five of the nine whose filled level lay over r²SCAN's conduction edge or within 0.3 eV of it gave them to the band, but none of 11 deeper ones. With their electrons kept, their levels moved by 0.05 eV (root mean square; 3% of r²SCAN's gap). With the hydroxyl, 13 r²SCAN levels differed in VASP by 0.02 eV (2% of the gap), and 11 lay on average 0.57 eV over the RPA's, HSE06's 0.36 over, DD-PBE0's 0.04 under and HISS's 0.06 over (19, 12, 1 and 2% of G₀W₀'s gap). The correction for images puts its whole charge at the H, which by a model of two point charges lowers its level by about 0.02 eV.", "lab_check": "We found no measured thermodynamic level or formation energy of this defect in an amorphous film, so those and their trends with composition are unchecked. r²SCAN and HSE06 make H a shallow donor in crystalline ZnO, In₂O₃ and β-Ga₂O₃, as H or muonium is observed to be, while DD-PBE0 and HISS put its (+1/−1) level 0.3 eV under β-Ga₂O₃'s conduction edge. In dense amorphous InGaZnO₄ each method makes the lowest H⁺ stabler than the lowest H⁻ up to the conduction edge, in all eight cells, and in HSE06 no neutral atom was stable at any of 58 sites, as measured carriers and muons imply. A hydroxyl beside two trapped electrons, which was searched after that check, is stabler than the cell's lowest H⁺ at the edge in one of them in DD-PBE0 and HISS, and in none in r²SCAN or HSE06. With no bar set, H⁻'s filled level there (at the 50 or so sites where it stood out from the valence band) was on average 27% shallower in HSE06 than a measured state that grows with H but may be OH's, and 3 to 6% deeper in HISS and DD-PBE0. Five of hydrogen's harmonic wavenumbers in crystalline ZnO and In₂O₃ were 5.3% from measured ones in r²SCAN (root mean square, with the stretches' anharmonicity taken out), which just misses our bar of 5%. HSE06's gap of amorphous InGaZnO₄ is 21% under measured ones, and DD-PBE0's and HISS's are 8 to 9% over.", "cell": {"atoms": "In30 Ga6 Zn36 O90", "side_Å": 12.75, "film's_density_g/cm³": 6.14}, "site": "cell 4, site 81, an O that was chosen at random, apart from its cell's others", "cell's_gap_eV": {"r²SCAN": 1.13, "HSE06": 2.22, "DD-PBE0": 2.97, "HISS": 3.11, "HSE06, relaxed": 2.28}, "calculated_static_permittivity_in_the_correction": 13.6, "charges": [{"charge": "+1", "starting_structures": "53, of which 15 went to another place or bonding", "hydrogen_is": "a hydroxyl", "hydrogen": [{"nearest_O_Å": 0.99, "next_O_Å": 1.61, "between_those_O_Å": 2.51, "nearest_O's_metals": "Zn at 2.01 Å (4 O), In at 2.17 Å (5 O), Zn at 2.32 Å (5 O)", "Bader_charge_e": 0.61}], "from_the_chosen_site_Å": 0.74, "film's_change": {"furthest_move": "Zn by 0.59 Å", "move_over_0.5_Å": "1 Zn and 1 O", "bonds_broken": "1 In–O and 1 Zn–O", "bonds_made": "1 Zn–O"}, "atoms_within_3.5_Å_xyz": "H 0.00 0.00 0.00; O 0.43 -0.16 0.88; O -0.63 1.03 -1.06; Zn -1.20 -0.38 2.02; Zn -0.78 2.20 0.54; In 1.06 0.53 -2.19; Zn 2.13 1.41 1.07; In 1.62 -1.79 1.67; O 2.38 1.63 -0.92; In -2.27 0.30 -2.08; O 1.60 -1.62 -2.11; O -2.00 1.49 1.90; O -2.76 -1.25 1.22; O 0.91 2.98 1.23; O -0.59 -0.60 -3.25; O -0.12 -2.94 1.85", "H's_wavenumbers_cm⁻¹": [3160, 1100, 837], "formation_energy_eV": {"r²SCAN": -0.84, "HSE06": -0.68, "DD-PBE0": -0.36, "HISS": -0.37, "HSE06, relaxed": -0.66}, "of_which_the_images'_correction_in_r²SCAN_eV": 0.1, "to_add_for_a_free_energy_eV": {"for its H, against 0.05 bar of H₂": {"100 °C": 0.43}}}, {"charge": "0", "searched_without": "any start from the hydroxyl beside trapped electrons, which with one electron may be a form too, and the lowest", "starting_structures": "2, of which 2 gave electrons to the conduction band", "no_form": "r²SCAN found none here, and the hybrids weren't tried."}, {"charge": "−1", "searched_as": "H⁻ on metal", "starting_structures": "45, of which 5 went to another place or bonding and 9 gave electrons to the conduction band", "hydrogen_is": "H on metal", "hydrogen": [{"nearest_O_Å": 2.546, "its_metals": "In at 2.13 Å (5 O), In at 2.17 Å (4 O), In at 2.17 Å (5 O)", "Bader_charge_e": -0.52}], "from_the_chosen_site_Å": 2.53, "film's_change": {"furthest_move": "O by 0.46 Å", "bonds_broken": "1 In–O"}, "atoms_within_3.5_Å_xyz": "H 0.00 0.00 0.00; In -1.06 1.51 -1.05; In -1.63 -1.27 0.64; In 0.86 -1.33 -1.48; O 0.62 0.74 -2.36; O -0.32 -2.52 -0.26; O -2.41 -0.09 -0.91; O 1.72 1.27 1.60; O -1.63 0.01 2.29; O 0.47 2.79 -0.40; In 2.20 1.66 -0.76; Zn 0.10 0.90 2.76; O 2.76 -0.38 -1.02; O 1.03 -1.57 2.85", "H's_wavenumbers_cm⁻¹": [1006, 910, 769], "highest_filled_Kohn–Sham_level_with_over_8%_on_H,_where_near_or_over_the_valence_edge_eV": {"r²SCAN": -0.85, "HSE06": -1.73, "DD-PBE0": -2.46, "HISS": -2.52, "HSE06, relaxed": -1.66}, "formation_energy_eV": {"r²SCAN": 1.63, "HSE06": 1.49, "DD-PBE0": 1.16, "HISS": 1.14, "HSE06, relaxed": 1.43}, "of_which_the_images'_correction_in_r²SCAN_eV": 0.1, "to_add_for_a_free_energy_eV": {"for its H, against 0.05 bar of H₂": {"100 °C": 0.28, "250 °C": 0.4}}}, {"charge": "−1", "searched_as": "a hydroxyl beside two trapped electrons", "starting_structures": "99, of which 67 gave electrons to the conduction band, 4 went to another place or bonding and 3 trapped their charge elsewhere in the film", "hydrogen_is": "a hydroxyl", "hydrogen": [{"nearest_O_Å": 1.018, "next_O_Å": 1.52, "between_those_O_Å": 2.53, "nearest_O's_metals": "Zn at 2.03 Å (4 O), In at 2.16 Å (5 O)", "Bader_charge_e": 0.62}], "trapped_electrons": {"of_the_highest_filled_level": "In with 4 O has 22% (and gains 0.69 e), Zn with 3 O has 18% (and gains 0.37 e)", "closest_of_those_metals": "In–Zn at 2.73 Å, against 3.29 in the perfect film"}, "from_the_chosen_site_Å": 1.02, "film's_change": {"furthest_move": "O by 2.30 Å", "move_over_0.5_Å": "3 O and 1 In", "bonds_broken": "2 In–O and 1 Zn–O", "bonds_made": "2 In–O"}, "atoms_within_3.5_Å_xyz": "H 0.00 0.00 0.00; O 0.42 0.48 0.79; O -0.85 -0.76 -1.01; Zn -1.17 0.18 2.00; O -0.54 2.10 -1.30; In 1.65 -1.02 1.75; In 1.25 1.32 -2.09; O 1.92 -0.77 -2.04; Zn -0.62 2.77 0.62; In -2.09 0.80 -1.92; O -0.06 -2.24 1.95; In 0.05 -1.68 -2.59; O -2.75 -0.73 1.25; In -2.42 -2.15 -0.42; Zn 2.32 2.22 1.17; O -1.90 2.13 1.95; O 3.19 -1.32 0.34", "H's_wavenumbers_cm⁻¹": [2660, 1186, 1147], "trapped_electrons'_Kohn–Sham_level_eV": {"r²SCAN": -0.17, "HSE06": -0.72, "DD-PBE0": -1.42, "HISS": -1.2, "HSE06, relaxed": -0.84}, "formation_energy_eV": {"r²SCAN": 1.08, "HSE06": 0.92, "DD-PBE0": 0.6, "HISS": 0.71, "HSE06, relaxed": 0.88}, "of_which_the_images'_correction_in_r²SCAN_eV": 0.07, "to_add_for_a_free_energy_eV": {"for its H, against 0.05 bar of H₂": {"100 °C": 0.43}}, "relaxed_at_+1,_in_r²SCAN_at_the_lower_cutoff": {"over_the_form_given_at_+1_eV": 0.02, "film's_furthest_atom_from_its_first_place_Å": 0.51}}], "level_(+1/−1)_from_the_conduction_edge_eV": {"r²SCAN": 0.96, "HSE06": 0.8, "DD-PBE0": 0.48, "HISS": 0.54, "HSE06, relaxed": 0.77}, "that_level_with_each_form_at_−1_eV": {"searched as H⁻ on metal": {"r²SCAN": 1.23, "HSE06": 1.09, "DD-PBE0": 0.76, "HISS": 0.75, "HSE06, relaxed": 1.04}, "searched as a hydroxyl beside two trapped electrons": {"r²SCAN": 0.96, "HSE06": 0.8, "DD-PBE0": 0.48, "HISS": 0.54, "HSE06, relaxed": 0.77}}, "stable_charge_at_the_conduction_edge,_before_any_hop": {"r²SCAN": "+1", "HSE06": "+1", "DD-PBE0": "+1", "HISS": "+1", "HSE06, relaxed": "+1"}, "those_methods_agree_on_it": true, "notes": ["In the second form at −1, in r²SCAN, the highest filled level lies over the conduction edge or within 0.3 eV of it, so in a larger cell the band may take its electrons."], "note_on_the_runs": "A run of rough relaxations has up to four, with the time of all and the steps of the longest.", "run_times": ["rough r²SCAN relaxations of a search, in our DFT code, 30 runs (162 to 163 atoms): 72 to 578 s each on 8 vCPUs (AMD EPYC, Intel Xeon).", "relaxations with a learned potential, and not DFT, 2 runs (163 atoms): 7 to 10 s each on one shared H100.", "r²SCAN relaxation and single point, in our DFT code, 3 runs (163 atoms): 139 to 704 s each on 8 vCPUs (AMD EPYC, Intel Xeon).", "single points in HSE06, DD-PBE0, HISS, with the search for lower states, in our DFT code, 3 runs (162 to 163 atoms): 35 to 44 s each on one H200.", "HSE06 relaxation and single point, in our DFT code, 3 runs (162 to 163 atoms): 19 to 21 s each on one H200.", "r²SCAN force constants by finite differences, in our DFT code, 3 runs (163 atoms): 241 to 313 s each on 8 vCPUs (AMD EPYC).", "the molecule H₂ in each method, in our DFT code (2 atoms): 73 s on one H200.", "rough r²SCAN relaxations of a search, in our DFT code, 27 runs (162 to 163 atoms): 197 to 1,736 s each on 4 vCPUs (AMD EPYC, Intel Xeon).", "single points in HSE06, DD-PBE0, HISS, with the search for lower states, in our DFT code (163 atoms): 1,174 s on 16 vCPUs (Intel Xeon).", "HSE06 relaxation and single point, in our DFT code (163 atoms): 841 s on 16 vCPUs (Intel Xeon).", "rough r²SCAN relaxations of a search, in our DFT code (162 atoms): 12 s on one H200.", "r²SCAN relaxation and single point, in our DFT code (162 atoms): 12 s on one H200.", "single points in r²SCAN, HSE06, DD-PBE0, HISS, with the search for lower states, in our DFT code (162 atoms): 144 s on one H200.", "single points in HSE06, with the search for lower states, in our DFT code (162 atoms): 42 s on one H200."]}